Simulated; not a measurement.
{"formula": "Cu4Ge3SiO12", "space_group": "Pmm2", "property": "refractive index and optical absorption", "method": {"name": "r²SCAN+rVV10 by independent particles, moved to HSE06's gap, without excitons, local fields, phonons or spin–orbit coupling", "program": "dft", "known_error": "We have no test on magnets, and in our tests on 54 other crystals with direct gaps over 1.2 eV, it missed the refractive index measured below the gap by 3% on average."}, "notes": ["The onsets share the error of HSE06's gap. In our tests on nine magnetic oxides of copper, HSE06's gap was always wider than the measured one, by 1.4 eV on average.", "The remaining notes are on the crystal's structure and ground state.", "Without a U, the gap in r²SCAN+rVV10 of a compound with moments on an open d shell can be several times too narrow.", "r²SCAN+rVV10 can choose the wrong magnetic order, or give one to a crystal that really has none."], "caution": "Some of these results are doubtful; see the notes after them.", "structure": {"cell": {"a": 2.917, "b": 16.569, "c": 4.795}, "sites": [["Cu", "2g", 0, 0.1254, 0], ["Cu", "2g", 0, 0.3768, 0.0041], ["Ge", "1c", 0.5, 0, 0.4341], ["Ge", "2h", 0.5, 0.2514, 0.5687], ["Si", "1d", 0.5, 0.5, 0.4133], ["O", "1a", 0, 0, 0.6448], ["O", "1b", 0, 0.5, 0.5857], ["O", "2g", 0, 0.252, 0.3577], ["O", "2h", 0.5, 0.0858, 0.2228], ["O", "2h", 0.5, 0.165, 0.777], ["O", "2h", 0.5, 0.3365, 0.7823], ["O", "2h", 0.5, 0.4193, 0.2214]], "relaxed_in": "r²SCAN+rVV10", "starting_structure": "a calculated one from the Materials Project"}, "values": {"refractive_index_at_long_wavelengths": 1.84, "electronic_permittivity": 3.4, "refractive_index_at_589_nm": 1.88, "refractive_index_at_589_nm_by_polarisation": {"along a": 1.97, "along b": 1.81, "along c": 1.86}, "birefringence_at_long_wavelengths": 0.136, "birefringence_at_589_nm": 0.154, "abbe_number": 29, "onset_of_direct_absorption_at_1_per_μm_eV": 4.13, "onset_above_band_gap_eV": 0.01, "onset_of_direct_absorption_at_10_per_μm_eV": 4.17, "direct_absorption_at_589_nm_per_μm": 0, "efficiency_of_an_ideal_solar_cell_0.5_μm_thick_by_direct_absorption_percent": 0.0}, "ground_state": {"method": "r²SCAN+rVV10", "program": "dft", "energy_above_hull_meV_per_atom": 64, "magnetic_order": "antiferromagnetic"}, "notes_on_the_results": {"notes": ["Every transition is moved up by 2.11 eV, which makes the least direct gap 4.11 eV, as in HSE06. That is also its band gap. The calculated cell, of 40 atoms, is nearly 4 copies of a smaller one, whose bands it folds together, so the least direct gap here may be an indirect gap of that smaller cell.", "The transition across r²SCAN+rVV10's least direct gap is forbidden or nearly so: its Kane energy 2|p|²/m is under 0.01 eV. No transition at that point up to 3.0 eV higher has a mean Kane energy of 1 eV. But absorption is strong just above that gap, so the transition across the least direct gap doesn't describe the edge.", "The polarisations' onsets lie close together: their spread, from where one reaches 1 per μm to where all do, is 0.02 eV.", "Up to 11 eV, the mean ε₂, smoothed by 0.1 eV, has peaks of 2.2 at 4.3 eV, 0.82 at 5.7 eV and 3.0 at 7.2 eV.", "The shift exceeds the gap that it corrects, so the strength of the absorption near the edge is uncertain. Where that absorption is strong, the index is uncertain too, even at long wavelengths. In a magnet one shift for all transitions is crude, and those within an ion's own shell, which colour many such crystals, are missing. Local fields would lower the index and the absorption most for light polarised perpendicular to its layers. In our tests on four layered semiconductors, that index less the one within the layers was 0.2 to 0.6 too high, so a large birefringence may be half the real one, and a small one many times too small or of the wrong sign."]}, "run_times": {"this_property": ["HSE06 single point with band energies (40 atoms, 18 k-points, bands at 9 k-points, spin-polarised): 90 s on 32 vCPUs (AMD EPYC).", "r²SCAN+rVV10 single point with independent-particle optics (40 atoms, 100 k-points, 50-point k-mesh for the optics, 300 bands, k·p interpolation between the k-points, spin-polarised): 2.3 min on 16 vCPUs (AMD EPYC).", "r²SCAN+rVV10 single point with independent-particle optics (40 atoms, 100 k-points, 1 k-point for the optics, 54 empty bands, spin-polarised): 1.8 min on 16 vCPUs (AMD EPYC).", "Together these used 1.9 vCPU-hours."]}}